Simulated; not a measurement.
{"series": "Core levels after adsorption of OHx on bare Cu(100)", "what_changes": "the number of H", "about": "These values are gathered from the members' own records, and the series may have further members that aren't given here. A pair of members is compared in the methods that have both. The methods disagree on it if two put it in opposite orders, each by more than any stated margin, and it's otherwise too close to tell if one is within that margin. Signs are counted likewise. A percentage is null where the mean size is within the margin. Agreement between methods doesn't show that they're right.", "quantities": [{"quantity": "O 1s binding energy from the Fermi level, in eV", "methods_and_checks": ["Plane-wave PAW DFT in VASP 6.6.1, as the difference of total energies with and without a core hole, corrected on a surface for the hole's periodic images. Each functional takes the same structure, which r²SCAN+rVV10 in our DFT code relaxed, mostly from a learned potential's proposal. Each element's binding energies are tied to one measured line, so the functionals' agreement on their size shows little, and it's their changes between members that test them. The runs have a frozen core, and on our test molecules r²SCAN's 2p shifts of Al, Si, P and S were on average 6 to 7% larger than all-electron PySCF's, by up to 0.6 eV, and some metals' were off by as large a share or more. A small shift whose initial- and final-state parts nearly cancel can be off by a larger one. A member with unlike atoms of an element gives the sort that its note names. Unless the quantity names an element, that atom can be of another element from one member to the next, as the one that binds comes first. Outside metals each face has its own zero, its vacuum level, so a change of binding energy between faces includes that of their potentials, and spectra wouldn't show it as it stands. Members can differ in their site and coverage, and their own records have the known errors."], "members": [{"member": "O", "note": "1s of O, bonded to 4 Cu of the surface", "r²SCAN": 529.26, "RPBE": 529.37, "PBEsol": 529.59}, {"member": "OH", "note": "1s of O in OH, bonded to H, and to 4 Cu of the surface", "r²SCAN": 531.4, "RPBE": 531.39, "PBEsol": 531.51}, {"member": "H2O", "note": "1s of O in H2O, bonded to 2 H, and to Cu of the surface", "r²SCAN": 533.38, "RPBE": 533.28, "PBEsol": 533.24}], "agreement": {"margin": 0.1, "all methods": {"on_each_member's_sign": {"agree": 3, "disagree": 0}, "on_each_pair's_order": {"agree": 3, "disagree": 0}}, "RPBE against r²SCAN": {"on_each_member's_sign": {"agree": 3, "disagree": 0}, "on_each_pair's_order": {"agree": 3, "disagree": 0}, "mean_difference": 0.0, "mean_absolute_difference_as_percent_of_the_mean_size": 0.0, "mean_absolute_difference_in_changes_between_members_as_percent_of_their_mean_size": 5.1}, "PBEsol against r²SCAN": {"on_each_member's_sign": {"agree": 3, "disagree": 0}, "on_each_pair's_order": {"agree": 3, "disagree": 0}, "mean_difference": 0.1, "mean_absolute_difference_as_percent_of_the_mean_size": 0.0, "mean_absolute_difference_in_changes_between_members_as_percent_of_their_mean_size": 11.4}}}, {"quantity": "shift from the substrate's own line, of a surface atom that the species has changed, in eV", "methods_and_checks": ["Plane-wave PAW DFT in VASP 6.6.1, as the difference of total energies with and without a core hole, corrected on a surface for the hole's periodic images. Each functional takes the same structure, which r²SCAN+rVV10 in our DFT code relaxed, mostly from a learned potential's proposal. Each element's binding energies are tied to one measured line, so the functionals' agreement on their size shows little, and it's their changes between members that test them. The runs have a frozen core, and on our test molecules r²SCAN's 2p shifts of Al, Si, P and S were on average 6 to 7% larger than all-electron PySCF's, by up to 0.6 eV, and some metals' were off by as large a share or more. A small shift whose initial- and final-state parts nearly cancel can be off by a larger one. A member with unlike atoms of an element gives the sort that its note names. Unless the quantity names an element, that atom can be of another element from one member to the next, as the one that binds comes first. Outside metals each face has its own zero, its vacuum level, so a change of binding energy between faces includes that of their potentials, and spectra wouldn't show it as it stands. Members can differ in their site and coverage, and their own records have the known errors."], "members": [{"member": "O", "note": "2p3/2 of surface Cu bonded to 8 Cu, and to O of the species", "r²SCAN": -0.48, "RPBE": -0.47, "PBEsol": -0.47}, {"member": "OH", "note": "2p3/2 of surface Cu bonded to 8 Cu, and to O of the species", "r²SCAN": -0.42, "RPBE": -0.43, "PBEsol": -0.43}, {"member": "H2O", "note": "2p3/2 of surface Cu bonded to 8 Cu, and to O of the species", "r²SCAN": -0.47, "RPBE": -0.48, "PBEsol": -0.48}], "agreement": {"margin": 0.1, "all methods": {"on_each_member's_sign": {"agree": 3, "disagree": 0}, "on_each_pair's_order": {"agree": 0, "disagree": 0, "too_close_to_tell": 3}}, "RPBE against r²SCAN": {"on_each_member's_sign": {"agree": 3, "disagree": 0}, "on_each_pair's_order": {"agree": 0, "disagree": 0, "too_close_to_tell": 3}, "mean_difference": -0.00333, "mean_absolute_difference_as_percent_of_the_mean_size": 2.2, "mean_absolute_difference_in_changes_between_members_as_percent_of_their_mean_size": null}, "PBEsol against r²SCAN": {"on_each_member's_sign": {"agree": 3, "disagree": 0}, "on_each_pair's_order": {"agree": 0, "disagree": 0, "too_close_to_tell": 3}, "mean_difference": -0.00333, "mean_absolute_difference_as_percent_of_the_mean_size": 2.2, "mean_absolute_difference_in_changes_between_members_as_percent_of_their_mean_size": null}}}]}